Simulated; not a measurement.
{"formula": "Rb2UI2Cl4", "space_group": "I4/mmm", "property": "effective masses", "method": {"name": "r²SCAN+U without spin–orbit coupling or phonons, as the bare bands' conductivity masses, averaged over each edge's carriers at 300 K", "program": "The DFT code and BoltzTraP2 26.3.1"}, "notes": ["A carrier's mass is the harmonic mean over directions.", "The distance to the next band is the least at one k-point, among the states within 0.1 eV of the edge.", "A density-of-states mass is that of one band with both spins which would hold as many carriers.", "Spin–orbit coupling splits a degenerate valence top, and can make the holes' density-of-states mass lighter.", "The moments are held in their order, which a real crystal may have lost at 300 K. Another order, even of nearly the same energy, can halve or double a heavy mass.", "Values are capped at 50 mₑ. A heavier mass is only rough, and the interpolation's noise can make it far too light.", "These masses can depend strongly on the U, and with the same U two codes differed by a quarter in one of our tests. Real carriers in such a crystal may hop as small polarons, which are left out.", "In reality an actinide's 5f bands are much changed by spin–orbit coupling and by correlation, which are left out, so the figures for any edge that is made of them are only a rough guide.", "Coordinates of k are in the reciprocal axes of the conventional cell.", "The remaining notes are on the crystal's structure and ground state.", "The ground state's moments on uranium are the spins alone, without the orbital moments that spin–orbit coupling brings. The real moments on uranium, and their order, may be quite different, or they may vanish.", "In our tests on UO₂, CeO₂ and CeF₃, the gap in r²SCAN+U was about 1 to 3 eV too narrow (against the measured gaps in Chen and Kaltsoyannis, J. Phys. Chem. C 126, 11426, 2022; Lukens et al., Chemical Science, 2023; and Itoh et al., Journal of Luminescence, 2009).", "With spin–orbit coupling a gap in r²SCAN+U is usually too narrow, so it needn't be nearer the real one than the gap without.", "r²SCAN+U can choose the wrong magnetic order, or give one to a crystal that really has none."], "caution": "Some of these results are doubtful; see the notes after them.", "values": {"electron_mass_mₑ": "over 50", "electron_masses_by_direction_mₑ": {"in the ab plane": "over 50", "along c": "over 50"}, "electron_density_of_states_mass_mₑ": 19, "effective_density_of_conduction_states_at_300_K_per_cm3": 2.1e+21, "conduction_bottom_at": "zone-boundary point k = (0.5, 0.5, 0.5)", "distance_to_the_next_conduction_band_of_its_spin_eV": 0.35, "distance_to_the_conduction_bottom_of_the_other_spin_eV": 0.92, "hole_mass_mₑ": 14, "hole_masses_by_direction_mₑ": {"in the ab plane": 16, "along c": 11}, "hole_density_of_states_mass_mₑ": 8.3, "effective_density_of_valence_states_at_300_K_per_cm3": 6e+20, "valence_top_at": "Γ", "distance_to_the_next_valence_band_of_its_spin_eV": 0.0, "distance_to_the_valence_top_of_the_other_spin_eV": 0.63}, "structure": {"cell": {"a": 7.665, "c": 11.626}, "sites": [["Rb", "4d", 0, 0.5, 0.25], ["U", "2a", 0, 0, 0], ["I", "4e", 0, 0, 0.264], ["Cl", "8h", 0.2398, 0.2398, 0]], "relaxed_in": "r²SCAN+U (U = 1 eV on uranium)", "starting_structure": "a calculated one from the Alexandria database"}, "ground_state": {"method": "r²SCAN+U", "program": "dft", "energy_above_hull_meV_per_atom": 15, "magnetic_order": "ferromagnetic", "kind_of_order_is_decided_in_this_method": false}, "notes_on_the_results": {"notes": ["Electrons, whose edge lies at the zone-boundary point k = (0.5, 0.5, 0.5): 900 mₑ in the ab plane and 3400 along c, with a harmonic mean of 1200. Their density-of-states mass, that of one band with both spins which would hold as many carriers as all their valleys do, is 19.4 mₑ. At the edge's own wavevector, the next band of its spin lies 0.40 eV higher. Among the states within 0.1 eV of the edge, that vertical distance falls to about 0.35 eV. The other spin's edge lies about 0.92 eV higher.", "Two bands of one spin meet at the valence top, to within 5 meV.", "The gap of these bands, 1.80 eV, is well under HSE06's, 3.13, so their edges may be other states than the real ones, or have other shapes.", "The remaining notes are on the crystal's structure and ground state.", "The magnetic order is undecided, since the lowest states are too close to rank with confidence. The spins lie 7.7 Å or more apart and hardly couple, so they would be paramagnetic at all but the lowest temperatures."], "on_the_method": {"known_error": "We have no test on magnets or on bands as narrow as its electrons' and holes', whose masses depend strongly on the functional and the U, and whose real carriers often hop as small polarons."}}, "run_times": {"this_property": ["r²SCAN+U single point with band energies, 4 runs (9 atoms, 128 k-points, spin-polarised): from 17 s (bands at 27 k-points) to 77 s (bands at 320 k-points) on 16 vCPUs, summing to 2.8 min.", "BoltzTraP2, band interpolation and Boltzmann transport (9 atoms, 5 bands, 65 irreducible k-points): 3 s on 4 vCPUs (AMD EPYC).", "Together these used 46 vCPU-minutes."]}}